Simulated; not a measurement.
{"series": "Core levels of the products of the adsorption of the hydrides of group 16 on bare monoclinic ZrO₂(-111)", "what_changes": "the element", "about": "These values are gathered from the members' own records, and the series may have further members that aren't given here. A pair of members is compared in the methods that have both. The methods disagree on it if two put it in opposite orders, each by more than any stated margin, and it's otherwise too close to tell if one is within that margin. Signs are counted likewise. A percentage is null where the mean size is within the margin. Agreement between methods doesn't show that they're right.", "quantities": [{"quantity": "shift of the named atom's line from the free molecule's, in eV", "methods_and_checks": ["Plane-wave PAW DFT in VASP 6.6.1, as the difference of total energies with and without a core hole, corrected on a surface for the hole's periodic images. Each functional takes the same structure, which r²SCAN+rVV10 in our DFT code relaxed, mostly from a learned potential's proposal. Each element's binding energies are tied to one measured line, so the functionals' agreement on their size shows little, and it's their changes between members that test them. The runs have a frozen core, and on our test molecules r²SCAN's 2p shifts of Al, Si, P and S were on average 6 to 7% larger than all-electron PySCF's, by up to 0.6 eV, and some metals' were off by as large a share or more. A small shift whose initial- and final-state parts nearly cancel can be off by a larger one. A member with unlike atoms of an element gives the sort that its note names. Unless the quantity names an element, that atom can be of another element from one member to the next, as the one that binds comes first. Outside metals each face has its own zero, its vacuum level, so a change of binding energy between faces includes that of their potentials, and spectra wouldn't show it as it stands. Members can differ in their site and coverage, and their own records have the known errors."], "members": [{"member": "H2O", "note": "1s of O in OH, bonded to H, and to Zr of the surface; counted from free H2O's O bonded to 2 H; its sort is unchecked against measurements", "r²SCAN": -4.03, "HSE06": -4.06, "PBEsol": -3.94}, {"member": "H2S", "note": "2p3/2 of S in SH, bonded to H, and to Zr of the surface; counted from free H2S's S bonded to 2 H; its sort is unchecked against measurements", "r²SCAN": -3.59, "HSE06": -3.57, "PBEsol": -3.49}, {"member": "H2Se", "note": "3d5/2 of Se in HSe, bonded to H, and to 2 Zr of the surface; counted from free H2Se's Se bonded to 2 H; its sort is unchecked against measurements", "r²SCAN": -3.22, "HSE06": -3.17, "PBEsol": -3.11}], "agreement": {"margin": 0.1, "all methods": {"on_each_member's_sign": {"agree": 3, "disagree": 0}, "on_each_pair's_order": {"agree": 3, "disagree": 0}}, "HSE06 against r²SCAN": {"on_each_member's_sign": {"agree": 3, "disagree": 0}, "on_each_pair's_order": {"agree": 3, "disagree": 0}, "mean_difference": 0.0133, "mean_absolute_difference_as_percent_of_the_mean_size": 0.9, "mean_absolute_difference_in_changes_between_members_as_percent_of_their_mean_size": 9.9}, "PBEsol against r²SCAN": {"on_each_member's_sign": {"agree": 3, "disagree": 0}, "on_each_pair's_order": {"agree": 3, "disagree": 0}, "mean_difference": 0.1, "mean_absolute_difference_as_percent_of_the_mean_size": 2.8, "mean_absolute_difference_in_changes_between_members_as_percent_of_their_mean_size": 2.5}}}, {"quantity": "shift from the substrate's own line, of a surface atom that the species has changed, in eV", "methods_and_checks": ["Plane-wave PAW DFT in VASP 6.6.1, as the difference of total energies with and without a core hole, corrected on a surface for the hole's periodic images. Each functional takes the same structure, which r²SCAN+rVV10 in our DFT code relaxed, mostly from a learned potential's proposal. Each element's binding energies are tied to one measured line, so the functionals' agreement on their size shows little, and it's their changes between members that test them. The runs have a frozen core, and on our test molecules r²SCAN's 2p shifts of Al, Si, P and S were on average 6 to 7% larger than all-electron PySCF's, by up to 0.6 eV, and some metals' were off by as large a share or more. A small shift whose initial- and final-state parts nearly cancel can be off by a larger one. A member with unlike atoms of an element gives the sort that its note names. Unless the quantity names an element, that atom can be of another element from one member to the next, as the one that binds comes first. Outside metals each face has its own zero, its vacuum level, so a change of binding energy between faces includes that of their potentials, and spectra wouldn't show it as it stands. Members can differ in their site and coverage, and their own records have the known errors."], "members": [{"member": "H2O", "note": "3d5/2 of surface Zr bonded to 6 O, and to O of the species; its sort is unchecked against measurements", "r²SCAN": -0.16, "HSE06": -0.17, "PBEsol": -0.16}, {"member": "H2S", "note": "3d5/2 of surface Zr bonded to 6 O, and to S of the species; its sort is unchecked against measurements", "r²SCAN": -0.18, "HSE06": -0.19, "PBEsol": -0.17}, {"member": "H2Se", "note": "3d5/2 of surface Zr bonded to 6 O, and to Se of the species; its sort is unchecked against measurements", "r²SCAN": -0.24, "HSE06": -0.26, "PBEsol": -0.23}], "agreement": {"margin": 0.1, "all methods": {"on_each_member's_sign": {"agree": 3, "disagree": 0}, "on_each_pair's_order": {"agree": 0, "disagree": 0, "too_close_to_tell": 3}}, "HSE06 against r²SCAN": {"on_each_member's_sign": {"agree": 3, "disagree": 0}, "on_each_pair's_order": {"agree": 0, "disagree": 0, "too_close_to_tell": 3}, "mean_difference": -0.0133, "mean_absolute_difference_as_percent_of_the_mean_size": 6.9, "mean_absolute_difference_in_changes_between_members_as_percent_of_their_mean_size": null}, "PBEsol against r²SCAN": {"on_each_member's_sign": {"agree": 3, "disagree": 0}, "on_each_pair's_order": {"agree": 0, "disagree": 0, "too_close_to_tell": 3}, "mean_difference": 0.00667, "mean_absolute_difference_as_percent_of_the_mean_size": 3.4, "mean_absolute_difference_in_changes_between_members_as_percent_of_their_mean_size": null}}}]}